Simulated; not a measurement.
{"formula": "AlSb", "space_group": "F-43m", "property": "the elastic constants, and the bulk, shear and Young's moduli", "method": {"name": "small strains, starting from the crystal as relaxed in r²SCAN+D4", "program": "our DFT code", "run_in": "r²SCAN+D4", "as_run": ["Our DFT code strained the relaxed crystal, in r²SCAN+D4."], "in_general": "The cell is strained slightly along each independent direction, its atoms are relaxed, and the elastic constants are read from the stresses, in the ground state's own method and magnetic order. The moduli are Hill's means for a dense polycrystal at 0 K. They say how a perfect crystal gives at first, and nothing of when it yields or breaks. Our DFT code, VASP or ABINIT gives the forces and stresses, and our own scripts fit the constants to them. Outside our DFT code they also relax the atoms, and they correct VASP's stress for its cutoff."}, "notes": ["Our DFT code strained the relaxed crystal, in r²SCAN+D4."], "structure": {"cell": {"a": 6.157}, "sites": [["Al", "4a", 0, 0, 0], ["Sb", "4c", 0.25, 0.25, 0.25]], "relaxed_in": "r²SCAN+D4", "starting_structure": "a measured one from the Crystallography Open Database"}, "values": {"bulk_modulus_in_GPa": 57, "shear_modulus_in_GPa": 33, "Young's_modulus_in_GPa": 82}, "notes_on_the_results": {"notes": ["Elastic constants in GPa (atoms relaxed under strains of about 1%): C₁₁ = 87.5, C₁₂ = 41.9, C₄₄ = 41.7.", "A polycrystal, by Hill's mean: bulk modulus 57.1 GPa, shear modulus 32.7 GPa, Young's modulus 82.5 GPa, Poisson's ratio 0.26.", "A scan of these strained cells with the program dftd4 found no sharp step in D4."]}, "run_times": {"this_calculation": ["Our DFT code, r²SCAN+D4 relaxation in a fixed cell for the elastic constants, 3 runs (2 atoms, 7×7×7 k-mesh): from 2 s (1 step) to 7 s (3 steps) on 4 vCPUs, summing to 16 s.", "dftd4, D4 dispersion coefficients under strain (2 atoms): 1 s on 4 vCPUs (AMD EPYC).", "Together these used 68 vCPU-seconds."]}}